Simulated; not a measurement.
{"formula": "CsDySnBr6", "space_group": "P312", "property": "refractive index and optical absorption", "method": {"name": "r²SCAN+rVV10 by independent particles, moved to HSE06's gap, without excitons, local fields, phonons or spin–orbit coupling", "program": "our DFT code", "known_error": "We have no test with 4f electrons held in the core, and in our tests on 54 other crystals with direct gaps over 1.2 eV, it missed the refractive index measured below the gap by 3% on average."}, "notes": ["The 4f electrons of Dy are held in the core, so every transition from or to them is missing, and the real crystal can absorb light below these onsets.", "The onsets rest on HSE06's gap, which is too narrow in such halides, and leave out excitons, which lower a real edge and so take back part of that error. In our tests on five, that gap lay from 1.5 eV under the measured edge of absorption to 0.3 above it.", "Coordinates of k are in the reciprocal axes of the conventional cell.", "The remaining notes are on the crystal's structure and ground state.", "Dy is calculated as trivalent, with its 4f electrons held in the core, so their moment and levels are left out. Its PAW file is pslibrary's, regenerated with an added f projector that was set by agreement with VASP.", "The gap in r²SCAN+rVV10 is usually too narrow, but the 4f levels that are left out, above all Pr's and Tb's, can really lie inside a wide gap, and make the real one narrower still.", "With spin–orbit coupling a gap in r²SCAN+rVV10 is usually too narrow, so it needn't be nearer the real one than the gap without.", "The ground state's values with spin–orbit coupling are our DFT code's without it, plus the changes that VASP finds in r²SCAN, since our DFT code can't add it with our PAW files that hold 4f electrons in the core."], "caution": "Some of these results are doubtful; see the notes after them.", "values": {"refractive_index_at_long_wavelengths": 1.87, "electronic_permittivity": 3.5, "refractive_index_at_589_nm": 1.94, "refractive_index_at_589_nm_by_polarisation": {"across c": 1.96, "along c": 1.9}, "birefringence_at_long_wavelengths": 0.048, "birefringence_at_589_nm": 0.064, "abbe_number": 17, "onset_of_direct_absorption_at_1_per_μm_eV": 4.19, "onset_above_band_gap_eV": 0.01, "onset_of_direct_absorption_at_10_per_μm_eV": 4.28, "direct_absorption_at_589_nm_per_μm": 0, "efficiency_of_an_ideal_solar_cell_0.5_μm_thick_by_direct_absorption_percent": 0.0}, "structure": {"cell": {"a": 7.553, "c": 7.444}, "sites": [["Cs", "1a", 0, 0, 0], ["Dy", "1d", "1/3", "2/3", 0.5], ["Sn", "1f", "2/3", "1/3", 0.5], ["Br", "6l", 0.0171, 0.3903, 0.2778]], "relaxed_in": "r²SCAN+rVV10", "starting_structure": "a calculated one from the Alexandria database"}, "ground_state": {"method": "r²SCAN+rVV10", "program": "our DFT code", "energy_above_hull_meV_per_atom": 51, "magnetic_order_without_4f_moments": "none"}, "notes_on_the_results": {"notes": ["Every transition is moved up by 0.52 eV, which makes the least direct gap 4.19 eV, as in HSE06. That is also its band gap, to within 0.02 eV.", "The transition across r²SCAN+rVV10's least direct gap, at a point near k = (0.67, −0.33, 0.27), is allowed: its Kane energy 2|p|²/m is 2.24 eV, as a mean over polarisations (3.4 across c and 0.00 along c).", "Some polarisation reaches 1 per μm at 4.19 eV, and at 4.39 eV all of them do, a spread of 0.20 eV. By axis, it is first reached at 4.19 eV across c and 4.39 eV along c.", "Up to 11 eV, the mean ε₂, smoothed by 0.1 eV, has peaks of 7.0 at 4.6 eV, 5.3 at 6.5 eV, 3.3 at 7.9 eV and 3.0 at 10.7 eV.", "Spin–orbit coupling, which is left out, narrows the least direct gap by an estimated 0.23 eV, and may move the onsets by as much.", "The remaining notes are on the crystal's structure and ground state.", "The ground state's band edges weren't searched for again with spin–orbit coupling, so its gap with that may be too wide."]}, "run_times": {"this_property": ["Our DFT code, HSE06 single point with band energies (9 atoms, 3×3×3 k-mesh, bands at 6 k-points): 2.3 min on 16 vCPUs (Intel Xeon).", "Our DFT code, r²SCAN+rVV10 single point with independent-particle optics (9 atoms, 4×4×4 k-mesh, 105 bands, k·p interpolation between the k-points): 58 s on 4 vCPUs (Intel Xeon).", "Our DFT code, r²SCAN+rVV10 single point with independent-particle optics (9 atoms, 4×4×4 k-mesh, 1 k-point for the optics, 34 empty bands): 51 s on 4 vCPUs (Intel Xeon).", "Together these used 45 vCPU-minutes."]}}